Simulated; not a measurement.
{"material": "amorphous SiO₂/largely crystalline HfO₂ with an oxide layer of 75% Lu and 25% Zr", "family": "dipole layers between amorphous silica and largely crystalline hafnia", "design": {"dopant": "Lu", "codopant": "Zr", "share": 25}, "added_cations_1e14_per_cm2": {"Lu": 5.44, "Zr": 1.81}, "method": "Learned potentials made this structure. NEP89 quenched the two films, and PET-MAD relaxed them, and then, with every mass set to 25 u, melted the middle of the stack at 5000 K, held it at 3200 K for 4.5 ps, cooled it to 1400 K in 9 ps and then to 100 K, and relaxed it. r²SCAN at 500 eV (PAW, Γ point, dipole correction) then relaxed it for up to 12 steps, towards 0.12 eV/Å. Atoms tagged 0 stayed where the potentials put them, and those tagged 2 moved as one body. The undoped stacks' and crystalline oxides' values were calculated beforehand in the DFT code, with the same PAW files. A threshold shift is the vacuum step of a blank, which is the same stack with a layer of HfO₂, less this stack's.", "check_against_measurements": "This method missed its check: for six elements, differences between mean shifts were 0.32 V off, where 0.25 was allowed and predicting no change gives 0.44. That supports a large change's direction, and not its size. The other quantities are unchecked. No measured shift was compared for Lu. No measured shift was compared for Zr.", "limits": "There is no silicon channel, gate metal or fixed charge, and the layer was put at the interface by hand. The potentials have no explicit long-range electrostatics. PET-MAD's energies favour large dipoles more than r²SCAN's do, so it probably exaggerates differences between layers. The slab's free faces can set its gap. The melt's height is fixed by an assumed volume for each oxide, which the added thickness mostly repeats.", "note": "This is one small glass. Its step scatters from glass to glass by 0.6 to 1.2 V, depending on the layer, so only the mean of many is a prediction. A state's shares are as the DFT code divides it among the atoms, and another division would give other shares.", "zero_of_the_shifts": "The blank only adds HfO₂ to HfO₂, which should shift nothing, yet its vacuum step lies 0.26 ± 0.05 V from that of the stack with no layer, for an unknown cause. So the zero of these shifts is unsure by about that much, and those from the blank were mostly more negative than the measured ones. This layer's mean shift is negative from the blank and positive from the stack with no layer, so the calculation doesn't show which way it moves a threshold.", "threshold_shift_of_all_cells_V": {"mean": -0.255, "standard_error": 0.071, "cells": 127, "mean_from_the_stack_with_no_layer": 0.009}, "r2SCAN": {"vacuum_step_hafnia_less_silica_eV": 0.357, "slab_gap_eV": 3.457, "highest_filled_state_shares": {"O": 0.95, "Si": 0.0, "Hf": 0.04, "Lu": 0.0, "Zr": 0.0}, "lowest_empty_state_shares": {"O": 0.55, "Si": 0.04, "Hf": 0.19, "Lu": 0.14, "Zr": 0.08}, "threshold_shift_V": -0.904, "largest_force_left_eV_per_angstrom": 0.11, "dopants": {"Lu": {"effective_coordination_number": 4.76, "oxygen_bond_angstrom": 2.187, "share_of_its_oxygens_on_Si": 0.4, "share_of_its_oxygens_on_Hf": 0.6}, "Zr": {"effective_coordination_number": 5.3, "oxygen_bond_angstrom": 2.086, "share_of_its_oxygens_on_Si": 0.09, "share_of_its_oxygens_on_Hf": 0.91}}, "Si_O_Si_bridges": 43, "oxygens_on_one_Si": 10, "O_O_bonds": 0}, "structure_from_the_learned_potentials": {"cell_angstrom": [10.5, 10.5, 29.0], "elements": "O O Si Si O O O O O Si O O O Si Si Si O O Si O Si O O Si O Si O Si O O O O O O O Si Si O Si O Si Si Si O O O Si Si O Si O O O O Si O O Si O O O O O O Si O O O O O Si O Hf O O O O Hf Hf Hf O O O O O Hf O Hf O Hf O O O O Hf Hf O O Hf O O O Hf Hf Hf O O O O Hf O O Hf O O Hf Hf O O O O O O O O Hf O Hf O O O O Hf O O O Hf Hf O Hf O O Hf O Lu O Lu O O Lu O O Zr O O O O Lu O O Lu O O Zr Lu", "tags": "010111000101001111101011001110110110000000100001010000011011101101010011221212221111212121112222121211121222112221121122122111121112122122211212111111111111111111111", "positions_angstrom": [[4.548, 9.423, 6.177], [9.798, 3.33, 9.304], [1.286, 8.733, 8.786], [0.108, 1.94, 9.758], [8.126, 0.898, 15.426], [3.356, 1.194, 10.404], [8.358, 1.677, 8.347], [8.595, 7.397, 7.64], [8.01, 4.345, 7.452], [4.668, 7.111, 9.993], [7.079, 8.586, 5.687], [9.763, 0.667, 10.341], [4.397, 6.359, 8.564], [4.321, 5.8, 7.067], [6.057, 9.372, 11.488], [3.557, 0.505, 11.82], [9.14, 8.615, 10.06], [7.351, 4.221, 11.107], [8.657, 5.237, 11.253], [0.946, 1.65, 8.329], [9.374, 7.345, 9.091], [2.76, 8.645, 8.098], [5.916, 1.318, 9.566], [9.49, 3.728, 14.681], [8.089, 6.135, 5.461], [7.242, 4.876, 6.108], [5.921, 8.403, 12.772], [4.47, 2.054, 9.608], [4.892, 1.25, 15.014], [6.336, 0.711, 5.205], [5.54, 8.494, 10.157], [3.256, 7.392, 10.704], [6.229, 2.314, 7.244], [3.122, 1.402, 13.063], [2.916, 9.539, 12.28], [0.662, 1.818, 6.718], [0.393, 9.435, 6.111], [3.767, 2.085, 8.179], [6.037, 2.273, 5.647], [2.039, 2.406, 6.142], [8.977, 3.139, 7.916], [6.831, 1.205, 8.245], [2.155, 8.369, 11.388], [0.237, 0.528, 5.812], [6.647, 10.227, 7.624], [4.456, 2.57, 5.506], [3.451, 2.866, 6.761], [9.091, 9.875, 11.101], [1.895, 8.942, 5.669], [0.624, 3.464, 12.322], [9.952, 2.892, 6.633], [6.951, 3.549, 5.135], [3.434, 4.455, 7.044], [9.718, 8.455, 5.518], [8.378, 7.651, 6.053], [4.79, 3.483, 10.333], [0.914, 2.449, 11.072], [3.227, 8.516, 6.524], [1.12, 7.497, 12.146], [10.069, 4.623, 11.763], [5.129, 0.15, 11.926], [3.613, 6.975, 6.197], [7.876, 3.914, 14.702], [5.497, 6.021, 10.932], [6.135, 9.835, 6.126], [8.831, 6.026, 9.856], [0.512, 7.299, 8.962], [8.268, 6.3, 12.461], [0.296, 9.447, 7.724], [5.799, 5.492, 6.501], [5.728, 4.412, 11.258], [1.516, 9.357, 10.239], [1.461, 0.102, 22.335], [5.295, 8.856, 21.856], [5.588, 5.416, 17.938], [0.092, 0.105, 23.808], [1.86, 7.242, 20.189], [9.298, 1.851, 23.435], [1.46, 7.102, 22.334], [9.298, 8.85, 23.438], [10.283, 9.522, 16.836], [1.545, 9.964, 15.004], [5.948, 0.931, 17.82], [3.784, 8.745, 15.995], [5.341, 7.104, 23.814], [1.671, 8.477, 16.346], [8.152, 0.101, 23.864], [4.94, 7.468, 17.008], [2.572, 1.852, 22.052], [7.311, 5.122, 19.291], [3.887, 2.857, 18.752], [7.593, 3.248, 17.376], [0.093, 7.104, 23.809], [8.152, 3.602, 23.862], [4.045, 8.85, 23.439], [6.709, 7.102, 22.34], [10.137, 2.755, 13.527], [0.045, 5.357, 21.851], [6.865, 4.838, 16.222], [7.82, 1.852, 22.052], [8.085, 5.945, 17.418], [0.244, 6.817, 17.326], [6.483, 1.708, 16.145], [1.46, 3.602, 22.334], [2.998, 8.942, 19.848], [8.152, 7.101, 23.865], [5.341, 0.103, 23.813], [7.821, 5.353, 22.051], [2.73, 4.125, 15.614], [1.114, 5.327, 16.05], [7.823, 8.851, 22.052], [5.341, 3.603, 23.814], [4.044, 5.351, 23.44], [1.923, 9.187, 18.222], [8.885, 8.787, 18.926], [4.045, 1.85, 23.441], [10.413, 10.238, 18.758], [6.987, 6.946, 20.11], [0.046, 8.856, 21.852], [5.294, 5.356, 21.857], [4.73, 8.333, 18.9], [0.092, 3.603, 23.807], [2.9, 3.602, 23.862], [1.398, 7.02, 14.979], [0.888, 1.599, 18.196], [5.497, 1.659, 19.608], [1.659, 4.516, 17.89], [6.71, 0.101, 22.341], [6.636, 0.077, 20.229], [5.255, 3.614, 16.019], [3.238, 6.375, 17.06], [2.9, 0.101, 23.863], [2.257, 1.884, 19.618], [0.045, 1.856, 21.85], [2.574, 8.852, 22.048], [1.501, 3.588, 20.265], [9.297, 5.351, 23.436], [6.709, 3.602, 22.34], [5.294, 1.857, 21.856], [3.732, 4.382, 17.375], [1.384, 0.019, 20.237], [2.899, 7.101, 23.862], [6.823, 8.803, 19.348], [2.572, 5.352, 22.05], [0.749, 5.499, 19.558], [8.979, 1.101, 18.757], [6.296, 6.479, 13.242], [5.305, 4.395, 12.834], [3.827, 0.474, 19.86], [3.606, 10.199, 14.461], [9.658, 9.597, 12.6], [6.529, 3.476, 20.088], [8.904, 7.833, 17.024], [1.988, 3.957, 12.956], [10.126, 5.232, 14.552], [6.831, 8.369, 17.358], [5.952, 6.461, 15.348], [10.139, 7.128, 13.473], [9.051, 8.2, 15.029], [10.165, 3.43, 16.155], [3.769, 3.235, 13.987], [7.476, 10.071, 11.224], [9.272, 4.444, 19.271], [9.562, 2.82, 18.066], [9.734, 10.276, 14.696]]}, "structure_after_r2SCAN": {"cell_angstrom": [10.5, 10.5, 29.0], "elements": "O O Si Si O O O O O Si O O O Si Si Si O O Si O Si O O Si O Si O Si O O O O O O O Si Si O Si O Si Si Si O O O Si Si O Si O O O O Si O O Si O O O O O O Si O O O O O Si O Hf O O O O Hf Hf Hf O O O O O Hf O Hf O Hf O O O O Hf Hf O O Hf O O O Hf Hf Hf O O O O Hf O O Hf O O Hf Hf O O O O O O O O Hf O Hf O O O O Hf O O O Hf Hf O Hf O O Hf O Lu O Lu O O Lu O O Zr O O O O Lu O O Lu O O Zr Lu", "tags": "010111000101001111101011001110110110000000100001010000011011101101010011221212221111212121112222121211121222112221121122122111121112122122211212111111111111111111111", "positions_angstrom": [[4.548, 9.423, 6.177], [9.8, 3.322, 9.299], [1.286, 8.733, 8.786], [0.104, 1.929, 9.757], [8.148, 0.854, 15.408], [3.355, 1.145, 10.386], [8.358, 1.677, 8.347], [8.595, 7.397, 7.64], [8.01, 4.345, 7.452], [4.674, 7.092, 9.998], [7.079, 8.586, 5.687], [9.754, 0.655, 10.328], [4.397, 6.359, 8.564], [4.321, 5.8, 7.067], [6.062, 9.339, 11.478], [3.551, 0.465, 11.81], [9.126, 8.612, 10.035], [7.36, 4.194, 11.054], [8.67, 5.202, 11.23], [0.946, 1.65, 8.329], [9.376, 7.335, 9.091], [2.76, 8.645, 8.098], [5.914, 1.304, 9.56], [9.495, 3.661, 14.664], [8.089, 6.135, 5.461], [7.242, 4.876, 6.108], [5.923, 8.357, 12.746], [4.464, 2.027, 9.611], [4.898, 1.221, 14.958], [6.336, 0.711, 5.205], [5.549, 8.474, 10.136], [3.258, 7.372, 10.694], [6.229, 2.314, 7.244], [3.122, 1.368, 13.04], [2.916, 9.497, 12.275], [0.662, 1.818, 6.718], [0.393, 9.435, 6.111], [3.767, 2.085, 8.179], [6.037, 2.273, 5.647], [2.039, 2.406, 6.142], [8.977, 3.139, 7.916], [6.831, 1.205, 8.245], [2.15, 8.34, 11.376], [0.237, 0.528, 5.812], [6.647, 10.227, 7.624], [4.456, 2.57, 5.506], [3.451, 2.866, 6.761], [9.088, 9.86, 11.09], [1.895, 8.942, 5.669], [0.633, 3.432, 12.314], [9.952, 2.892, 6.633], [6.951, 3.549, 5.135], [3.434, 4.455, 7.044], [9.718, 8.455, 5.518], [8.378, 7.651, 6.053], [4.784, 3.458, 10.328], [0.926, 2.424, 11.058], [3.227, 8.516, 6.524], [1.11, 7.456, 12.108], [10.082, 4.587, 11.732], [5.123, 0.109, 11.901], [3.613, 6.975, 6.197], [7.884, 3.87, 14.673], [5.502, 5.992, 10.914], [6.135, 9.835, 6.126], [8.844, 6.005, 9.838], [0.512, 7.299, 8.962], [8.281, 6.257, 12.435], [0.296, 9.447, 7.724], [5.799, 5.492, 6.501], [5.74, 4.385, 11.238], [1.516, 9.349, 10.238], [1.417, 0.001, 22.274], [5.252, 8.755, 21.795], [5.578, 5.338, 17.907], [0.048, 0.004, 23.747], [1.837, 7.152, 20.127], [9.254, 1.75, 23.374], [1.416, 7.001, 22.273], [9.254, 8.749, 23.377], [10.275, 9.432, 16.786], [1.55, 9.907, 14.982], [5.921, 0.864, 17.756], [3.789, 8.674, 15.961], [5.297, 7.004, 23.753], [1.677, 8.393, 16.315], [8.109, 0.0, 23.802], [4.936, 7.394, 16.988], [2.529, 1.751, 21.99], [7.287, 5.031, 19.272], [3.857, 2.767, 18.722], [7.585, 3.167, 17.33], [0.049, 7.004, 23.747], [8.108, 3.501, 23.801], [4.001, 8.749, 23.378], [6.665, 7.001, 22.279], [10.138, 2.71, 13.487], [0.002, 5.256, 21.79], [6.862, 4.775, 16.2], [7.777, 1.751, 21.99], [8.078, 5.866, 17.39], [0.249, 6.74, 17.28], [6.493, 1.658, 16.116], [1.416, 3.501, 22.273], [2.988, 8.847, 19.817], [8.108, 7.0, 23.804], [5.297, 0.003, 23.751], [7.778, 5.252, 21.99], [2.726, 4.02, 15.602], [1.137, 5.246, 16.03], [7.779, 8.75, 21.991], [5.297, 3.503, 23.753], [4.001, 5.25, 23.379], [1.928, 9.097, 18.176], [8.889, 8.691, 18.88], [4.002, 1.75, 23.38], [10.403, 10.144, 18.707], [6.97, 6.858, 20.066], [0.002, 8.755, 21.79], [5.251, 5.256, 21.796], [4.724, 8.244, 18.858], [0.048, 3.502, 23.745], [2.856, 3.502, 23.801], [1.401, 6.95, 14.932], [0.869, 1.5, 18.144], [5.47, 1.563, 19.562], [1.681, 4.462, 17.865], [6.666, -0.0, 22.279], [6.608, -0.012, 20.167], [5.253, 3.551, 15.983], [3.241, 6.29, 16.97], [2.857, 0.0, 23.802], [2.237, 1.783, 19.574], [0.002, 1.756, 21.788], [2.53, 8.751, 21.987], [1.448, 3.475, 20.202], [9.253, 5.251, 23.375], [6.665, 3.501, 22.279], [5.25, 1.756, 21.795], [3.73, 4.298, 17.361], [1.36, -0.084, 20.18], [2.856, 7.0, 23.8], [6.824, 8.713, 19.313], [2.529, 5.251, 21.988], [0.717, 5.398, 19.529], [8.954, 0.996, 18.703], [6.318, 6.432, 13.246], [5.336, 4.362, 12.814], [3.804, 0.369, 19.8], [3.614, 10.149, 14.459], [9.671, 9.558, 12.568], [6.507, 3.374, 20.028], [8.894, 7.742, 16.995], [2.0, 3.919, 12.944], [10.144, 5.156, 14.528], [6.835, 8.286, 17.323], [5.965, 6.409, 15.326], [10.158, 7.052, 13.476], [9.032, 8.121, 14.986], [10.168, 3.341, 16.129], [3.803, 3.191, 13.985], [7.473, 10.059, 11.217], [9.244, 4.356, 19.225], [9.548, 2.717, 18.044], [9.736, 10.198, 14.686]]}, "run_times": ["melt and quench of 2 cells with the learned potential PET-MAD, 64 runs (165 atoms): 2,137 to 4,841 s each on 4 vCPUs (AMD EPYC, Intel Xeon).", "r²SCAN relaxation, 127 runs (165 atoms): 140 to 736 s each on 16 vCPUs (AMD EPYC, Intel Xeon).", "HSE06 single point, 4 runs (165 atoms): 404 to 910 s each on 16 vCPUs (AMD EPYC, Intel Xeon)."]}